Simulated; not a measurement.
{"formula": "Sr3Ag2Au3", "space_group": "Cmcm", "property": "optical response and colour of a metal", "method": {"name": "r²SCAN", "program": "dft", "known_error": "In our tests on 21 metals, its reflectance near 633 nm missed the measured one by 4 percentage points in the median, but by 19 to 28 in copper, TiN and AuAl₂, and in an earlier test by 38 in VN."}, "notes": ["The spectrum is that of independent particles, without local fields or spin–orbit coupling. The free electrons' damping isn't calculated, but taken as 0.1 eV. The transitions between bands are smeared by 0.1 eV, and their lifetimes, which would smooth peaks and dips, are left out.", "A reflectance is a flat surface's at normal incidence, and the colour is that of its mirror reflection in daylight. They and ε are means over polarisations. The film is free-standing and has that mean ε, and the sunlight is AM1.5G. The sphere is far smaller than the wavelength, and a value for a range is a mean over photon energy. The dip is the lowest clear local minimum from 390 to 750 nm, and its place is only rough.", "r²SCAN puts the filled d bands of Ag and Au too high, so any transitions from them begin too low, in a true metal by some tenths of an eV.", "The lowest plasmon is taken as the first energy at which ε₁ rises through zero with an ε₂ under 2, or under 5 if that zero is sharp. The strongest peak of energy loss can lie far higher."], "structure": {"cell": {"a": 4.678, "b": 11.422, "c": 15.757}, "sites": [["Sr", "4c", 0, 0.1319, 0.25], ["Sr", "8f", 0, 0.4098, 0.1023], ["Ag", "8f", 0, 0.2898, 0.6006], ["Au", "4c", 0, 0.8451, 0.25], ["Au", "8f", 0, 0.1088, 0.0423]], "relaxed_in": "r²SCAN", "starting_structure": "a calculated one from the Alexandria database"}, "values": {"unscreened_plasma_energy_of_free_electrons_eV": 2.99, "least_unscreened_plasma_energy_over_polarisations_eV": 2.41, "polarisation_of_plasmon_and_onset": "along a", "lowest_plasmon_eV": 7.71, "interband_onset_eV": null, "reflectance_percent": {"450 nm": 55, "550 nm": 63, "633 nm": 57, "650 nm": 56}, "permittivity_at_633_nm": {"ε1": -5.3, "ε2": 14}, "dip_in_reflectance": {"wavelength_nm": 690, "reflectance_percent": 56}, "interband_ε2": {"0.5 eV": 75, "0.75 eV": 47, "1 eV": 29, "1.25 eV": 24, "1.5 eV": 15, "2 eV": 14, "3 eV": 4.9, "5 eV": 4.5}, "plasmonic_quality_−ε1/ε2_at_633_nm": 0.36, "colour_CIELAB": {"L*": 82, "a*": -5, "b*": 6, "C*": 7}, "sunlight_absorbed_by_an_opaque_piece_percent": 38, "daylight_through_a_10_nm_film_percent": 36, "width_of_hyperbolic_range_eV": 0.0, "absorption_of_a_small_sphere_in_water_um2_per_um3": {"400 to 700 nm": 35, "700 to 1350 nm": 7.1}, "mean_interband_ε2_from_800_to_2500_nm": 35}, "ground_state": {"method": "r²SCAN", "program": "dft", "energy_above_hull_meV_per_atom": 18, "magnetic_order": "none"}, "notes_on_the_results": {"notes": ["The free electrons' plasma energy is 2.99 eV (3.6 along a, 2.4 along b and 2.8 along c). The plasmon is given for light polarised along a, where the crystal conducts best. That polarisation's ε₁ first rises through zero at 3.61 eV, but with an ε₂ of 2.6 that is too damped to count as a plasmon. With such a loss a zero counts only if its width is under a fifth of its energy, and this one's width is 1.11 eV. The lowest zero that is sharp, or has little loss, is the plasmon at 7.71 eV. By axis, the lowest plasmons are: 7.71 eV (a zero at 3.61 eV is too damped) along a, 7.25 eV (a zero at 0.21 eV is too damped) along b and 7.82 eV (a zero at 3.83 eV is too damped) along c.", "Up to 8 eV, the mean ε₂ of the transitions between bands has a local peak of 4.9 at 4.6 eV. For light polarised along a, the ε₂ of the transitions between bands is already over 1 at 0.3 eV, the lowest energy that is looked at, so no onset is given. A clear window, in which it stays under 1 just above the plasmon, is looked for only where the plasmon lies under 5 eV.", "At 633 nm, depending on the polarisation, it reflects 61% along a, 57% along b and 52% along c, a contrast of 9 points.", "Between 0.5 and 5 eV, a small sphere of it in water absorbs with its most prominent peak at 3.22 eV, where its cross-section for each volume is 75 μm² per μm³ and ε is −2.1 + 3.0i for the polarisation that absorbs most. The sphere's plasmon needs ε₁ near −3.5 and a small ε₂.", "From 7.26 eV to 7.82 eV, ε₁ is negative for one polarisation and positive for another, and that is the widest of several such stretches. But to count as hyperbolic it has to be larger in size than ε₂ in both, and no such range is 0.05 eV wide. Within that stretch it comes nearest at 7.73 eV, where ε is 0.02 + 1.7i along a, 0.14 + 1.7i along b and −0.15 + 1.8i along c."]}, "run_times": {"this_property": ["r²SCAN single point with independent-particle optics (16 atoms, 160 k-points, 40-point k-mesh for the optics, 273 bands, k·p interpolation between the k-points): 1.8 min on 16 vCPUs (Intel Xeon)."]}}